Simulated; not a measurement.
{"formula": "Sm3ReO7", "space_group": "Amm2", "property": "a calculation that gave no result", "of": {"calculation": "a slab", "settings": {"faces": 3, "most_electrons": 3000, "hybrid_electrons": 1200, "states": true, "thickness": 12, "hybrid": true}, "face": "(1 1 0)", "cut": "1 of 2"}, "method": {"name": "a slab, for the crystal as relaxed in r²SCAN", "program": "our DFT code"}, "notes": ["The remaining notes are on the crystal's structure and ground state.", "Sm is calculated as trivalent, with its 4f electrons held in the core, so their moment and levels are left out. Its PAW file is pslibrary's, regenerated with an added f projector that was set by agreement with VASP.", "Sm's empty 4f level may really lie below the conduction band, and narrow the gap.", "r²SCAN can choose the wrong magnetic order, or give one to a crystal that really has none."], "caution": "Some of these results are doubtful; see the notes after them.", "structure": {"cell": {"a": 7.507, "b": 10.676, "c": 7.527}, "sites": [["Sm", "4c", 0.2469, 0, 0], ["Sm", "4d", 0, 0.2209, 0.3373], ["Sm", "4e", 0.5, 0.2257, 0.7416], ["Re", "4c", 0.2523, 0, 0.541], ["O", "2a", 0, 0, 0.4603], ["O", "2b", 0.5, 0, 0.6361], ["O", "4d", 0, 0.1341, 0.0625], ["O", "4e", 0.5, 0.1314, 0.0186], ["O", "8f", 0.2126, 0.1245, 0.7367], ["O", "8f", 0.2918, 0.1324, 0.377]], "relaxed_in": "r²SCAN", "starting_structure": "a calculated one from the Materials Project"}, "ground_state": {"method": "r²SCAN", "program": "our DFT code", "energy_above_hull_meV_per_atom": 29, "magnetic_order_without_4f_moments": "antiferromagnetic"}, "notes_on_the_results": {"notes": ["Those differ slightly, which adds to the error of any difference between the runs, and can by itself fail a check.", "The slab of (1 1 0) gave no values. A run needed more time or memory than it was given.", "The remaining notes are on the crystal's structure and ground state.", "The crystal's relaxation began in space group Cmcm with 22 atoms in the primitive cell, and didn't keep that symmetry.", "Without a U, the gap in r²SCAN of a compound with moments on an open d shell can be several times too narrow.", "The ground state leaves out spin–orbit coupling, which is strong on Re, and can change or remove the moments, and with them the order and any gap."]}, "run_times": {"this_calculation": ["The learned potential PET-OMat, first guess at the structure, which DFT may not use (44 atoms): 9 s on 4 vCPUs (AMD EPYC).", "The learned potential PET-OMat, screening and relaxations of candidate slabs, 6 runs: from 8 s (at most 96 atoms) to 12 min (at most 200 atoms, 9 faces) on 16 vCPUs, summing to 24 min.", "Our DFT code, r²SCAN single point, 17 runs (spin-polarised): from 99 s (44 atoms, 60 k-points) to 52 min (220 atoms, 10 k-points, cell with vacuum) on 16 vCPUs, summing to 4.5 h.", "Our DFT code, r²SCAN single point, 9 runs (spin-polarised): from 13 min (132 atoms, 36 k-points, cell with vacuum) to 65 min (220 atoms, 27 k-points, cell with vacuum) on 32 vCPUs (Intel Xeon), summing to 5.3 h.", "Our DFT code, r²SCAN relaxation in a fixed cell, 5 runs (spin-polarised, cell with vacuum): from 4.9 min (88 atoms, 8 k-points, 14 steps) to 31 min (88 atoms, 8 k-points, 15 steps) on 16 vCPUs, summing to 97 min.", "Our DFT code, r²SCAN relaxation in a fixed cell, 4 runs (spin-polarised, cell with vacuum): from 29 min (132 atoms, 12 k-points, 8 steps) to 39 min (176 atoms, 18 k-points, 14 steps) on 32 vCPUs (Intel Xeon), summing to 2.4 h.", "Our DFT code, r²SCAN single point with band energies, 2 runs (176 atoms, 45 k-points, bands at 17 k-points, spin-polarised, cell with vacuum): 36 to 42 min each on 32 vCPUs (Intel Xeon).", "Our DFT code, r²SCAN single point with band energies (22 atoms, 36 k-points, bands at 1 k-point, spin-polarised): 52 s on 4 vCPUs (Intel Xeon).", "Our DFT code, r²SCAN single point with band energies (22 atoms, 64 k-points, bands at 1 k-point, spin-polarised): 27 s on 16 vCPUs (Intel Xeon).", "Our DFT code, HSE06 single point with band energies (22 atoms, 36 k-points, bands at 2 k-points, spin-polarised): 7.2 min on 16 vCPUs (Intel Xeon).", "Our DFT code, HSE06 single point, unfinished (88 atoms, 8 k-points, spin-polarised, cell with vacuum): 13 h on 32 vCPUs (Intel Xeon).", "Our DFT code, r²SCAN single point (264 atoms, 8 k-points, spin-polarised, cell with vacuum): 1.7 h on 32 vCPUs (Intel Xeon).", "Our DFT code, r²SCAN single point, out of memory, 2 runs (264 atoms, 24 k-points, spin-polarised, cell with vacuum): 16 to 18 s each on 16 vCPUs (Intel Xeon).", "Our DFT code, HSE06 single point, out of memory (132 atoms, 8 k-points, spin-polarised, cell with vacuum): 2.1 min on 16 vCPUs (Intel Xeon).", "Together these used 848 vCPU-hours."]}}